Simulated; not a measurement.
{"formula": "TiVO4", "space_group": "Pm", "property": "refractive index and optical absorption", "method": {"name": "r²SCAN+U by independent particles, moved to HSE06's gap, without excitons, local fields, phonons or spin–orbit coupling", "program": "dft", "known_error": "We have no test on magnets, and in our tests on 54 other crystals with direct gaps over 1.2 eV, it missed the refractive index measured below the gap by 3% on average."}, "notes": ["HSE06 can hold up moments and open a false gap in a compound that is really a metal, as many with one d electron or a mixed valence are.", "The onsets share the error of HSE06's gap. In our tests on seven magnetic oxides of Ti or V, HSE06's gap was 0.9 to 2.2 eV wider than the measured one.", "Coordinates of k are in the reciprocal axes of the conventional cell.", "The remaining notes are on the crystal's structure and ground state.", "r²SCAN+U can choose the wrong magnetic order, or give one to a crystal that really has none.", "A U can give moments to a compound with one d electron that really has none, as it does the metal SrVO₃, and VO₂, whose ions really pair."], "caution": "Some of these results are doubtful; see the notes after them.", "values": {"refractive_index_at_long_wavelengths": 2.3, "electronic_permittivity": 5.28, "refractive_index_at_589_nm": 2.42, "refractive_index_at_589_nm_by_polarisation": {"at 17° from c": 2.32, "along b": 2.41, "at 16° from a": 2.53}, "birefringence_at_long_wavelengths": 0.18, "birefringence_at_589_nm": 0.213, "abbe_number": null, "onset_of_direct_absorption_at_1_per_μm_eV": 2.81, "onset_above_band_gap_eV": 0.32, "onset_of_direct_absorption_at_10_per_μm_eV": 2.86, "direct_absorption_at_589_nm_per_μm": 0, "efficiency_of_an_ideal_solar_cell_0.5_μm_thick_by_direct_absorption_percent": 6.0}, "structure": {"cell": {"a": 3.694, "b": 3.829, "c": 19.156, "beta": 90.35}, "sites": [["Ti", "1a", 0, 0, 0], ["Ti", "1a", 0.0137, 0, 0.5], ["Ti", "1b", 0.484, 0.5, 0.25], ["Ti", "1b", 0.5078, 0.5, 0.75], ["V", "1a", 0.4507, 0, 0.8685], ["V", "1a", 0.5468, 0, 0.3685], ["V", "1b", 0.9428, 0.5, 0.1185], ["V", "1b", 0.9585, 0.5, 0.6185], ["O", "1a", 0.0041, 0, 0.3884], ["O", "1a", 0.0071, 0, 0.5994], ["O", "1a", 0.4975, 0, 0.7694], ["O", "1a", 0.4945, 0, 0.9737], ["O", "1a", 0.4953, 0, 0.2694], ["O", "1a", 0.5085, 0, 0.4737], ["O", "1a", 0.9944, 0, 0.8885], ["O", "1a", 0.9909, 0, 0.0994], ["O", "1b", 0.4866, 0.5, 0.1385], ["O", "1b", 0.4968, 0.5, 0.3494], ["O", "1b", 0.5022, 0.5, 0.6385], ["O", "1b", 0.4987, 0.5, 0.8494], ["O", "1b", 0.9896, 0.5, 0.0194], ["O", "1b", 0.9876, 0.5, 0.2237], ["O", "1b", 1.0034, 0.5, 0.5194], ["O", "1b", 1.0023, 0.5, 0.7237]], "relaxed_in": "r²SCAN+U (U = 1.4 eV on Ti and 1 eV on V)", "starting_structure": "a calculated one from the Alexandria database"}, "ground_state": {"method": "r²SCAN+U", "program": "dft", "energy_above_hull_meV_per_atom": 28, "magnetic_order": "ferromagnetic", "kind_of_order_is_decided_in_this_method": false}, "notes_on_the_results": {"notes": ["Every transition is moved up by 1.57 eV, which makes the least direct gap 2.81 eV, as in HSE06. The band gap in HSE06 is 2.49 eV, and without phonons nothing is absorbed between the two.", "The transition across r²SCAN+U's least direct gap, at a point near k = (0, 0.27, 0), is weak: its Kane energy 2|p|²/m is 0.13 eV, as a mean over polarisations. Several states lie at each end, and the Kane energy is summed over those at one end. The first transition at that point whose mean Kane energy is 1 eV or more lies 1.98 eV higher. But absorption is strong just above that gap, so the transition across the least direct gap doesn't describe the edge.", "The polarisations' onsets lie close together: their spread, from where one reaches 1 per μm to where all do, is 0.01 eV.", "Up to 10 eV, the mean ε₂, smoothed, has peaks of 1.8 at 3.0 eV, 7.1 at 6.5 eV and 6.5 at 9.3 eV.", "The mean index rises by 0.1433 from 656 to 486 nm, for an Abbe number of 9.9, which doesn't count, since with phonons the crystal would absorb some of that light across its indirect gap.", "Sunlight (AM1.5G) offers 6.3 mA/cm² above the band gap of 2.49 eV, of which a film 500 nm thick on a mirror, with no reflection at its front, absorbs 3.0 by direct transitions. With only the radiative loss of a perfect absorber with that gap, a film's efficiency would be 6.0%. With so indirect a gap a real film also absorbs with a phonon's help, as silicon does, and could be far more efficient. That is as uncertain as the absorption near the edge.", "The shift exceeds the gap that it corrects, so the strength of the absorption near the edge is uncertain. Where that absorption is strong, the index is uncertain too, even at long wavelengths. In a magnet one shift for all transitions is crude, and those within an ion's own shell, which colour many such crystals, are missing.", "The remaining notes are on the crystal's structure and ground state.", "Another structure of this formula, one from Alexandria in space group C2/m, lies 23 meV per atom below the crystal.", "The magnetic order is undecided, since the lowest states are too close to rank with confidence."]}, "run_times": {"this_property": ["HSE06 single point with band energies (24 atoms, 30 k-points, bands at 8 k-points, spin-polarised): 85 s on 16 vCPUs (AMD EPYC).", "r²SCAN+U single point with independent-particle optics, 2 runs (24 atoms, 200 k-points, spin-polarised): 2.1 min (1 k-point for the optics, 70 empty bands) and 33 min (103 empty bands) on 16 vCPUs (AMD EPYC).", "Together these used 9.8 vCPU-hours."]}}